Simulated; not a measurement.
{"formula": "KEuFeO3", "space_group": "Cmcm", "property": "magnetic ground state among collinear orders", "method": {"name": "r²SCAN+U (U = 2.5 eV on Fe)", "program": "dft", "known_error": "On oxides and halides with a U in our tests, it told rightly whether a magnet has a net moment or is an antiferromagnet in 158 of 184, missed measured ordered moments by 0.3 μB on average, and gave an order to 10 of 11 that really have none. Its competing phases and elements may have used any of our builds. Put on one zero, their energies agreed within 0.13 meV per atom in nine of ten, but about one magnetic run in fifty ended in another state."}, "notes": ["The moments are spins alone, and a site's is that within a sphere whose radius is about 0.4 of its atom's shortest bond.", "A label such as O1 counts that element's sites, in the structure's order.", "The polarisation is averaged over about 0.1 eV.", "r²SCAN can make the volume of a compound of divalent Eu 5% too small."], "caution": "Some of these results are doubtful; see the notes after them.", "values": {"magnetic_order": "ferrimagnetic", "kind_of_order_is_decided_in_this_method": false, "net_moment_μB_per_formula_unit": 2.0, "magnetisation_T": 0.22, "site_moments_μB": {"Eu": 6.41, "Fe": -3.51, "O1": -0.23, "O2": -0.22}, "spin_polarisation_at_fermi_level_percent": 100, "whole_band_gap_of_the_insulating_spin_eV": 3.13, "list_of_orders": [{"order": "spins opposed in none of the Fe–Fe pairs at 3.55 Å, half at 6.25 Å, none of the Eu–Eu pairs at 5.13 Å, all of the Eu–Fe pairs at 3.12 Å and none at 6.32 Å", "energy_meV_per_magnetic_atom": -129}, {"order": "the ground state's order (spins opposed in none of the Fe–Fe pairs at 3.55 Å, none at 6.25 Å, none of the Eu–Eu pairs at 5.13 Å, all of the Eu–Fe pairs at 3.12 Å and all at 6.32 Å)", "energy_meV_per_magnetic_atom": -129}, {"order": "spins opposed in none of the Fe–Fe pairs at 3.55 Å, none at 6.25 Å, all of the Eu–Eu pairs at 5.13 Å, half of the Eu–Fe pairs at 3.12 Å and half at 6.32 Å", "energy_meV_per_magnetic_atom": -75}, {"order": "spins opposed in all of the Fe–Fe pairs at 3.55 Å, 3/4 at 6.25 Å, all of the Eu–Eu pairs at 5.13 Å, half of the Eu–Fe pairs at 3.12 Å and half at 6.32 Å", "energy_meV_per_magnetic_atom": -63}, {"order": "parallel spins", "energy_meV_per_magnetic_atom": 0}]}, "structure": {"cell": {"a": 3.527, "b": 12.077, "c": 10.042}, "sites": [["K", "4c", 0, 0.2497, 0.25], ["Eu", "4a", 0, 0, 0], ["Fe", "4c", 0, 0.5215, 0.25], ["O", "4c", 0, 0.9432, 0.25], ["O", "8f", 0, 0.393, 0.5949]], "relaxed_in": "r²SCAN+U (U = 2.5 eV on Fe)", "starting_structure": "a calculated one from the Open Quantum Materials Database"}, "ground_state": {"method": "r²SCAN+U", "program": "dft", "energy_above_hull_meV_per_atom": 153}, "notes_on_the_results": {"notes": ["By their coarse meshes of k-points, the list's energies can be several meV off.", "Another structure of this formula, one built by analogy with a form of KBaFeO₃, in space group Cmce, lies 92 meV per atom below the crystal.", "The lowest calculated mixture of competing phases rests on the fitted energy of Fe, with which that metal's compounds are usually off by 0.1 eV for each of its atoms, and seldom by over 0.3. Alloys and other metal-rich compounds of Fe are left out in r²SCAN+U, and one of them might lower the mixture.", "The magnetic order is undecided, since the lowest states are too close to rank with confidence. One of them has opposed spins and no net moment, and the values are for another. Spins are opposed in all of the Eu–Fe pairs at 3.08 Å and in none of the Eu–Eu pairs at 3.53 Å.", "This is the lowest state found from 11 collinear starts. The list's distances and energies, per Eu or Fe atom, are from rougher runs with fewer k-points, on the structure relaxed from parallel spins. With the two compared states relaxed and with the full k-points, this state lies 139 meV per Eu or Fe atom below parallel spins. The list leaves out further states, from −60 up.", "The electrons with a U may settle in several states, and this is the lowest that a search found in this cell.", "It is a half-metal, with its gap in the minority spin. r²SCAN puts europium's filled 4f states too high, which often closes a gap, and then makes its magnetic order and spin polarisation unreliable. In that functional the crystal's electrons nearly fill whole bands, so the real one may well be a semiconductor."]}}